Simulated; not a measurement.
{"title": "On α-AlF₃(01-12) at its fivefold site, one Al atom takes 3 acac in exchange for the surface's halide", "sort": "ligand exchange", "process": "A model of a step in thermal atomic layer etching. Materials and reagents are varied systematically, so this pair needn't be a known or workable etch.", "surface": "α-AlF₃(01-12) at its fivefold site. The reacting atom is one of the top Al atoms, chosen for its low coordination. It starts with 5 F as neighbours, of which no F is terminal.", "notation": "Each energy is that of its equation's right side less the left, so it's negative where energy is released. What isn't in square brackets is a gas. acac is acetylacetonate.", "series": [{"series": "On fluorides and fluorinated surfaces, a metal atom takes 3 acac in exchange for the surface's halide", "what_changes": "the surface", "here": "α-AlF₃(01-12) at its fivefold site"}, {"series": "On surfaces of AlF₃, a metal atom takes 3 acac in exchange for the surface's halide", "what_changes": "the face or the site", "here": "α-AlF₃(01-12) at its fivefold site"}, {"series": "On the fivefold site of the (01-12) face of a trifluoride of corner-sharing octahedra, a metal atom takes 3 acac in exchange for the surface's halide", "what_changes": "the compound", "here": "AlF₃"}, {"series": "On α-AlF₃(01-12) at its fivefold site, one Al atom takes 3 of an anionic ligand in exchange for the surface's halide", "what_changes": "the ligand", "here": "acac"}, {"series": "On α-AlF₃(01-12) at its fivefold site, one Al atom takes one acac after another", "what_changes": "their number", "here": 3}, {"series": "On fluorides and fluorinated surfaces, a metal atom takes as many acac as its valence", "what_changes": "the surface", "here": "α-AlF₃(01-12) at its fivefold site"}], "method": {"slab": "The slab was cut from the crystal, at r²SCAN+rVV10's lattice, as a stoichiometric and nonpolar one whose ending the learned potential PET-MAD chose. Both its sides were relaxed in r²SCAN+rVV10 before its lowest atoms were held. For this record DFT relaxed all but the 56 held atoms of the slab's 192 (Al₄₈F₁₄₄), in a periodic cell of 13.87 by 13.87 Å at 88° (1.92 nm²) that is 30 Å high.", "dft": "Plane-wave PAW DFT in our DFT code, with a cutoff of 570 eV (around which the plane waves fade out), the Γ point alone, Gaussian smearing of 0.02 eV and a dipole correction. Each gas is one molecule in a box, at the same cutoff. Structures were converged on r²SCAN+rVV10's own forces, to 0.03 eV/Å unless a doubt says otherwise, by our optimiser, in which a learned potential only chooses the next point. Each energy is then a single point with a search for lower electronic states, magnetic ones included. The values in HSE06-D3(BJ), rev-vdW-DF2, RPBE and ωB97M-V are such single points on r²SCAN+rVV10's structures, and not those methods' own minima or saddles. RPBE has no dispersion term, so can put a state that dispersion binds, as it does a large adsorbed molecule, far too high.", "search": "Each changed surface was searched with the potential PET-MAD-S 1.6, learned from r²SCAN without spin, with D3(BJ) added, in 528 to 720 relaxations from random starts, short hot dynamics, ligands placed anew and hops of anions. Only forms in which every ligand is whole and bonded to the reacting atom, and no other metal atom has moved by over 1.6 Å, were counted. Those counts include a deeper search, from new starts and with more moves of anions, for the surface with 2 acac on its Al atom and 2 F fewer, the surface with 3 acac on its Al atom and 3 F fewer and the surface without its Al atom and 3 F. The vacancy was also searched without the limit on moves. More starts were then made from these states' forms and their relatives' (with other ligands, or more or fewer, on this slab or a like one), and most were first relaxed and ranked with a second learned potential. Such a start led DFT to the given form of [the surface with 2 acac on its Al atom and 2 F fewer], [the surface with 3 acac on its Al atom and 3 F fewer] and [the surface without its Al atom and 3 F, with its other metal atoms free to change sites]. This record's counts and times leave out that ranking, and the starts that weren't kept. Molecules' shapes and spins were searched with the learned potential OrbMol-v2. DFT relaxed the lowest one or few of each, and its own lowest is given. A lower form may exist.", "crystal": "The bulk crystal is AlF₃ in the space group R-3c, relaxed in r²SCAN+rVV10, with a 5×5×5 mesh of k-points."}, "known_errors": ["This sort missed our check against the temperatures at which chlorosilanes and TiCl₄ begin to etch fluoride powders, which tests only an order. Over 17 cases, the energy of an atom's whole removal from one flat face in r²SCAN+rVV10 put 28 of 38 like pairs (74%) in the measured order, where the mark was 75% and chance gives 50%. Those cases rest on seven slabs, and no other ligand or sort of surface was tested.", "A search with twice the effort and another seed led DFT to a form of one of the changed surfaces over 0.1 eV lower in 11 of 46 repeated cases (by up to 1.33 eV). Those repeats were made without any deeper search. On halides, slabs with 1.5 to 2.1 times the atoms changed 12 cases' energies by 0.076 eV on average (2.1% of their mean size), and by at most 0.22. VASP, on the same structures and where it found the same total moments, changed 26 cases' energies by 0.035 eV on average (1.3% of their mean size), and by at most 0.18. A finer k-mesh changed 24 cases' energies by 0.007 eV on average (0.2% of their mean size), and by at most 0.08.", "With two or more ligands on the atom, one search alone can miss a far lower form. ", "Molecules and crystals passed our check of the changes between like cases, against measured or tabulated enthalpies, which include the vibrations that these energies lack. r²SCAN+rVV10's mean errors, with their shares of the enthalpies' mean size, were 0.17 eV (5%) for 19 sublimations of halides, 0.10 eV (9%) for 13 gaseous dimers and adducts, 0.31 eV (33%) for 9 gas reactions that each exchange two to four F for Cl (half of it from InF₃ alone) and 0.33 eV (35%) for 4 reactions that form gaseous acetylacetonates. In the first two groups its values mostly lie above the enthalpies. On r²SCAN+rVV10's structures the four shares were 4, 8, 50 and 52% in HSE06-D3(BJ); 11, 10, 39 and 46% in rev-vdW-DF2; 43, 42, 41 and 53% in RPBE; 4, 5, 35 and 24% in ωB97M-V.", "Energies are electronic ones, extrapolated to no smearing, with no zero-point, thermal or entropy terms and no spin–orbit coupling. They hold for this slab and coverage, and the slab's size wasn't varied for this case.", "These are differences between minima. No barrier was calculated, nor any decomposition of the ligands, and each gas is the one written molecule, though some would condense or form larger ones."], "doubts": ["Some of these results are doubtful; see the notes after them."], "values": [{"quantity": "energy to take up the last ligand from its acid", "definition": "[the surface with 2 acac on its Al atom and 2 F fewer] + Hacac → [the surface with 3 acac on its Al atom and 3 F fewer] + HF", "eV": {"r²SCAN+rVV10": 1.33, "HSE06-D3(BJ)": 1.16, "rev-vdW-DF2": 1.18, "RPBE": 1.46, "ωB97M-V": 1.23}, "agreement": "The 4 methods with dispersion agree on the sign, and span 0.17 eV, or 13% of r²SCAN+rVV10's value. RPBE, without dispersion, has the same sign as r²SCAN+rVV10."}, {"quantity": "energy for the atom to leave with its ligands", "definition": "[the surface with 3 acac on its Al atom and 3 F fewer] → [the surface without its Al atom and 3 F] + Al(acac)₃", "eV": {"r²SCAN+rVV10": 4.14, "HSE06-D3(BJ)": 3.69, "rev-vdW-DF2": 3.26, "RPBE": -0.14, "ωB97M-V": 4.13}, "agreement": "The 4 methods with dispersion agree on the sign, and span 0.88 eV, or 21% of r²SCAN+rVV10's value. RPBE, without dispersion, has the opposite sign to r²SCAN+rVV10."}, {"quantity": "energy for the atom to leave as its plain halide", "definition": "[the starting surface] → [the surface without its Al atom and 3 F] + AlF₃", "eV": {"r²SCAN+rVV10": 5.7, "HSE06-D3(BJ)": 5.23, "rev-vdW-DF2": 4.76, "RPBE": 3.24, "ωB97M-V": 5.46}, "agreement": "The 4 methods with dispersion agree on the sign, and span 0.94 eV, or 16% of r²SCAN+rVV10's value. RPBE, without dispersion, has the same sign as r²SCAN+rVV10."}, {"quantity": "energy of the whole removal from this site", "definition": "[the starting surface] + 3 Hacac → [the surface without its Al atom and 3 F] + Al(acac)₃ + 3 HF", "eV": {"r²SCAN+rVV10": 4.48, "HSE06-D3(BJ)": 4.06, "rev-vdW-DF2": 3.86, "RPBE": 3.03, "ωB97M-V": 4.12}, "agreement": "The 4 methods with dispersion agree on the sign, and span 0.62 eV, or 14% of r²SCAN+rVV10's value. RPBE, without dispersion, has the same sign as r²SCAN+rVV10."}, {"quantity": "energy of the vacancy's healing", "definition": "[the surface without its Al atom and 3 F] → [the surface without its Al atom and 3 F, with its other metal atoms free to change sites]", "eV": {"r²SCAN+rVV10": -0.71, "HSE06-D3(BJ)": -0.54, "rev-vdW-DF2": -0.72, "RPBE": -0.78, "ωB97M-V": -0.74}, "agreement": "The 4 methods with dispersion agree on the sign, and span 0.20 eV, or 28% of r²SCAN+rVV10's value. RPBE, without dispersion, has the same sign as r²SCAN+rVV10."}, {"quantity": "energy of the whole removal from the bulk crystal", "definition": "[one Al atom's share of the bulk crystal] + 3 Hacac → Al(acac)₃ + 3 HF", "eV": {"r²SCAN+rVV10": 2.22, "HSE06-D3(BJ)": 1.96, "rev-vdW-DF2": 1.93, "RPBE": 1.61, "ωB97M-V": 1.91}, "agreement": "The 4 methods with dispersion agree on the sign, and span 0.31 eV, or 14% of r²SCAN+rVV10's value. RPBE, without dispersion, has the same sign as r²SCAN+rVV10."}, {"quantity": "energy to take up the last ligand from another reagent", "definition": "[the surface with 2 acac on its Al atom and 2 F fewer] + Sn(acac)₂ → [the surface with 3 acac on its Al atom and 3 F fewer] + SnF(acac)", "eV": {"r²SCAN+rVV10": 1.1, "HSE06-D3(BJ)": 0.93, "rev-vdW-DF2": 0.92, "RPBE": 0.89, "ωB97M-V": 1.08}, "agreement": "The 4 methods with dispersion agree on the sign, and span 0.18 eV, or 16% of r²SCAN+rVV10's value. RPBE, without dispersion, has the same sign as r²SCAN+rVV10."}, {"quantity": "energy of the whole removal from this site by that reagent", "definition": "[the starting surface] + 3 Sn(acac)₂ → [the surface without its Al atom and 3 F] + Al(acac)₃ + 3 SnF(acac)", "eV": {"r²SCAN+rVV10": 3.79, "HSE06-D3(BJ)": 3.37, "rev-vdW-DF2": 3.07, "RPBE": 1.33, "ωB97M-V": 3.68}, "agreement": "The 4 methods with dispersion agree on the sign, and span 0.72 eV, or 19% of r²SCAN+rVV10's value. RPBE, without dispersion, has the same sign as r²SCAN+rVV10."}], "notes": ["In the search for the surface with 2 acac on its Al atom and 2 F fewer, the learned potential met a form 1.39 eV below the given one, in which a ligand was no longer bonded to the reacting atom, and which DFT didn't calculate. That form was passed over, so the state may be metastable.", "In the search for the surface with 3 acac on its Al atom and 3 F fewer, the learned potential met a form 2.10 eV below the given one, in which a ligand was no longer bonded to the reacting atom, and which DFT didn't calculate. That form was passed over, so the state may be metastable.", "With 3 acac, the Al atom has moved 2.3 Å from its site, and is already partly removed.", "The energies of leaving and removal are to the vacancy at the atom's own site. Adding the energy of healing gives them once its neighbours have moved."], "states": {"about": "All of these are r²SCAN+rVV10's, unless a key names another method. An atom's number is its place in the cell, and a bonded neighbour is any atom within about 1.3 times the sum of the covalent radii. A slab's gap and edges are those of the whole thin slab at its k-points, surface states and underside included, so they aren't the material's own. Where a molecule has no bound empty level, its LUMO is a state of its box. The dipole is the whole cell's, and is positive where its positive end is on top. Numbers differ from state to state. Positions are those of the reacting atom, its ligands and their bonded neighbours, or of the atoms around a vacancy, with the vacuum along +z.", "each": [{"state": "the starting surface", "formula": "Al₄₈F₁₄₄", "bonded_neighbours_Å": {"Al16": "F102 1.73, F103 1.75, F101 1.76, F100 1.76, F104 1.76"}, "bonds_that_tie_it_to_the_surface_Å": {"Al16": [1.73, 1.75, 1.76, 1.76, 1.76]}, "bader_charges_e": {"Al16": 2.66}, "gap_eV": {"r²SCAN+rVV10": 6.76, "HSE06-D3(BJ)": 8.2}, "band_edges_from_the_vacuum_eV": {"r²SCAN+rVV10": {"highest_filled": -10.18, "lowest_empty": -3.42}, "HSE06-D3(BJ)": {"highest_filled": -11.37, "lowest_empty": -3.17}}, "dipole_e_Å": 0.0, "positions_Å": "Al16 10.92 3.88 14.53; F100 12.66 4.09 14.42; F101 10.80 5.52 15.13; F102 10.51 4.20 12.88; F103 9.29 3.56 15.10; F104 11.20 2.14 14.41"}, {"state": "the surface with 2 acac on its Al atom and 2 F fewer", "formula": "Al₄₈C₁₀H₁₄O₄F₁₄₂", "other_starts_relaxed_by_dft_lie_higher_by_eV": [0.08, 0.08, 0.18], "bonded_neighbours_Å": {"Al16": "F102 1.78, F100 1.82, F103 1.84, F101 1.85, O191 1.81, O205 2.03"}, "bonds_that_tie_it_to_the_surface_Å": {"Al16": [1.78, 1.82, 1.84, 1.85]}, "ligands'_bonds_to_metal_atoms_Å": ["acac: O191–Al16 1.81, O197–Al45 1.78", "acac: O205–Al15 1.92, O205–Al16 2.03, O211–Al31 1.79"], "rise_from_its_starting_place_Å": 0.32, "bader_charges_e": {"Al16": 2.65, "O191": -1.37, "O197": -1.39, "O205": -1.41, "O211": -1.36, "sum over the ligands": -1.66}, "gap_eV": {"r²SCAN+rVV10": 3.56, "HSE06-D3(BJ)": 4.41}, "dipole_e_Å": 2.06}, {"state": "the surface with 3 acac on its Al atom and 3 F fewer", "formula": "Al₄₈C₁₅H₂₁O₆F₁₄₁", "other_starts_relaxed_by_dft_lie_higher_by_eV": [0.23, 0.25, 0.38, 0.48, 0.57, 0.59, 0.67], "bonded_neighbours_Å": {"Al16": "O196 1.76, O210 1.80, O218 1.92, F100 1.77, F102 1.80"}, "bonds_that_tie_it_to_the_surface_Å": {"Al16": [1.77, 1.8]}, "ligands'_bonds_to_metal_atoms_Å": ["acac: O190–Al18 1.83, O196–Al16 1.76", "acac: O204–Al15 1.81, O210–Al16 1.80", "acac: O218–Al16 1.92, O218–Al36 1.97, O224–Al31 1.85"], "rise_from_its_starting_place_Å": 1.89, "bader_charges_e": {"Al16": 2.64, "O190": -1.36, "O196": -1.37, "O204": -1.36, "O210": -1.39, "O218": -1.44, "O224": -1.35, "sum over the ligands": -2.52}, "gap_eV": {"r²SCAN+rVV10": 3.05, "HSE06-D3(BJ)": 3.88}, "band_edges_from_the_vacuum_eV": {"r²SCAN+rVV10": {"highest_filled": -5.97, "lowest_empty": -2.92}, "HSE06-D3(BJ)": {"highest_filled": -6.45, "lowest_empty": -2.56}}, "dipole_e_Å": 3.33, "positions_Å": "Al15 11.11 7.33 14.82; Al16 9.83 4.55 16.42; Al18 10.93 0.44 14.87; Al31 7.65 7.33 14.67; Al36 7.63 3.85 14.69; F100 10.70 5.63 15.32; F102 9.36 3.58 14.98; O190 10.68 0.62 16.67; C191 11.48 0.56 17.67; C192 11.80 -0.80 18.20; C193 12.05 1.68 18.26; C194 11.75 3.00 17.92; C195 12.50 4.11 18.61; O196 10.84 3.27 17.07; H197 10.86 -1.33 18.35; H198 12.37 -1.36 17.45; H199 12.37 -0.77 19.12; H200 12.77 1.52 19.05; H201 12.44 5.03 18.05; H202 12.07 4.26 19.61; H203 13.54 3.83 18.74; O204 10.88 7.75 16.57; C205 10.84 8.32 17.69; C206 11.28 9.75 17.78; C207 10.38 7.66 18.85; C208 9.94 6.34 18.91; C209 9.49 5.78 20.23; O210 9.88 5.53 17.92; H211 11.44 10.07 18.81; H212 12.20 9.90 17.21; H213 10.48 10.37 17.36; H214 10.38 8.22 19.77; H215 9.56 6.51 21.03; H216 8.46 5.43 20.13; H217 10.10 4.91 20.47; O218 7.93 4.31 16.58; C219 7.13 4.51 17.63; C220 6.71 3.27 18.32; C221 6.77 5.76 18.06; C222 7.18 6.98 17.45; C223 6.64 8.26 17.99; O224 7.97 6.99 16.47; H225 6.12 2.66 17.63; H226 7.60 2.70 18.60; H227 6.10 3.48 19.19; H228 6.10 5.82 18.90; H229 7.24 9.11 17.67; H230 5.63 8.36 17.57; H231 6.53 8.22 19.07"}, {"state": "Hacac", "formula": "C₅H₈O₂", "bonded_neighbours_Å": {"H1": "O8 1.03"}, "bader_charges_e": {"H1": 0.65, "O8": -1.2}}, {"state": "HF", "formula": "HF", "bonded_neighbours_Å": {"H1": "F2 0.92"}, "bader_charges_e": {"H1": 0.72, "F2": -0.72}}, {"state": "the surface without its Al atom and 3 F", "formula": "Al₄₇F₁₄₁", "other_starts_relaxed_by_dft_lie_higher_by_eV": [0.11, 0.18, 0.31], "bonded_neighbours_Å": {"F100": "Al14 1.70", "F101": "Al17 1.64", "Al35": "F176 1.64, F146 1.74, F91 1.78, F103 1.85, F141 1.87", "Al15": "F174 1.64, F98 1.77, F97 1.80, F99 1.82, F137 1.84", "Al17": "F101 1.64, F60 1.76, F114 1.81, F64 1.83, F102 1.83", "Al44": "F179 1.64, F171 1.72, F166 1.77, F167 1.85, F172 1.88", "F99": "Al43 1.78, Al15 1.82", "Al43": "F170 1.73, F168 1.75, F172 1.76, F169 1.77, F99 1.78"}, "gap_eV": {"r²SCAN+rVV10": 6.02, "HSE06-D3(BJ)": 7.42}, "dipole_e_Å": 0.46, "positions_Å": "Al15 11.12 7.30 14.75; Al17 10.87 0.34 14.80; Al35 7.53 3.87 14.70; Al43 14.56 7.33 14.50; Al44 14.53 3.80 14.86; F99 12.89 7.02 15.03; F100 10.51 4.28 12.85; F101 11.01 1.89 15.33"}, {"state": "Al(acac)₃", "formula": "AlC₁₅H₂₁O₆", "bonded_neighbours_Å": {"Al1": "O8 1.88, O2 1.88, O36 1.88, O16 1.88, O30 1.88, O22 1.88"}, "bader_charges_e": {"Al1": 2.62, "O2": -1.32, "O8": -1.32, "O16": -1.32, "O22": -1.32, "O30": -1.32, "O36": -1.32}, "homo_lumo_gap_eV": {"r²SCAN+rVV10": 3.59, "HSE06-D3(BJ)": 4.42}, "positions_Å": "Al1 10.84 9.76 11.18; O2 11.13 9.95 13.03; C3 12.07 9.47 13.73; C4 12.01 9.80 15.20; C5 13.12 8.70 13.23; C6 13.22 8.37 11.87; C7 14.37 7.53 11.39; O8 12.39 8.73 10.98; H9 12.02 10.88 15.32; H10 12.83 9.36 15.76; H11 11.06 9.44 15.60; H12 13.87 8.33 13.91; H13 13.98 6.63 10.92; H14 15.05 7.25 12.19; H15 14.91 8.08 10.62; O16 9.86 8.18 11.48; C17 8.62 8.04 11.68; C18 8.15 6.63 11.88; C19 7.70 9.10 11.73; C20 8.09 10.43 11.56; C21 7.06 11.53 11.63; O22 9.28 10.81 11.35; H23 8.40 6.05 10.99; H24 7.08 6.57 12.06; H25 8.69 6.19 12.71; H26 6.66 8.88 11.91; H27 7.09 12.09 10.70; H28 7.34 12.22 12.43; H29 6.06 11.15 11.80; O30 10.51 9.58 9.33; C31 10.87 10.33 8.38; C32 10.44 9.91 7.01; C33 11.63 11.50 8.55; C34 12.07 11.94 9.80; C35 12.88 13.19 9.92; O36 11.83 11.34 10.89; H37 9.35 9.84 6.99; H38 10.82 8.91 6.81; H39 10.77 10.59 6.24; H40 11.89 12.08 7.67; H41 12.35 13.90 10.56; H42 13.08 13.66 8.95; H43 13.83 12.96 10.41"}, {"state": "AlF₃", "formula": "AlF₃", "bonded_neighbours_Å": {"Al1": "F4 1.63, F3 1.63, F2 1.63"}, "bader_charges_e": {"Al1": 2.6, "F4": -0.87}}, {"state": "the surface without its Al atom and 3 F, with its other metal atoms free to change sites", "formula": "Al₄₇F₁₄₁", "other_starts_relaxed_by_dft_lie_higher_by_eV": [0.34, 0.46, 0.76, 0.89], "bonded_neighbours_Å": {"Al44": "F101 1.77, F100 1.78, F99 1.81, F91 1.90, F102 1.93, F142 1.97", "F102": "Al17 1.89, Al44 1.93", "F99": "Al44 1.81, Al15 1.90", "F100": "Al44 1.78, Al14 1.80", "F101": "Al44 1.77, Al35 1.84", "Al35": "F177 1.63, F175 1.81, F104 1.82, F178 1.83, F101 1.84", "Al16": "F136 1.76, F149 1.78, F105 1.80, F178 1.82, F104 1.82, F103 1.83", "Al33": "F171 1.63, F148 1.77, F147 1.80, F172 1.81, F166 1.89"}, "gap_eV": {"r²SCAN+rVV10": 6.68, "HSE06-D3(BJ)": 8.1}, "dipole_e_Å": 0.27}, {"state": "Sn(acac)₂", "formula": "SnC₁₀H₁₄O₄", "bonded_neighbours_Å": {"Sn1": "O8 2.15, O22 2.15, O2 2.26, O16 2.26"}, "bader_charges_e": {"Sn1": 1.45, "O22": -1.25}}, {"state": "SnF(acac)", "formula": "SnC₅H₇O₂F", "bonded_neighbours_Å": {"Sn1": "F2 1.96, O9 2.13, O3 2.13"}, "bader_charges_e": {"Sn1": 1.44, "F2": -0.76, "O9": -1.25}}]}, "notes_on_the_results": {"doubts": ["In the surface with 3 acac on its Al atom and 3 F fewer the ligands come within 2.5 Å of their periodic images, so its energy is that of a crowded layer."]}, "run_times": ["r²SCAN+rVV10 relaxation in our DFT code, with the learned potential PET-MAD choosing the steps, 22 runs (188 to 231 atoms): 57 to 429 s each on 16 vCPUs (AMD EPYC, AMD EPYC 9755, Intel Xeon, Intel Xeon 6975P-C).", "r²SCAN+rVV10 single point in our DFT code, with a search for lower electronic states, 22 runs (188 to 231 atoms): 75 to 768 s each on 16 vCPUs (AMD EPYC, AMD EPYC 9755, Intel Xeon, Intel Xeon 6975P-C).", "search for low forms with the learned potential PET-MAD and D3(BJ), 7 runs (188 to 231 atoms): 2,586 to 13,236 s each on 16 vCPUs (AMD EPYC).", "search for low forms with the learned potential PET-MAD and D3(BJ), 3 runs (188 to 192 atoms): 2,976 to 3,801 s each on 32 vCPUs (AMD EPYC).", "rev-vdW-DF2 single point in our DFT code, with a search for lower electronic states, 5 runs (188 to 231 atoms): 57 to 187 s each on 16 vCPUs (AMD EPYC, AMD EPYC 9755).", "RPBE single point in our DFT code, with a search for lower electronic states, 5 runs (188 to 231 atoms): 40 to 171 s each on 16 vCPUs (AMD EPYC, AMD EPYC 9755).", "HSE06-D3(BJ) single point in our DFT code, with a search for lower electronic states, 2 runs (188 to 192 atoms): 16 to 24 s each on one H200.", "ωB97M-V single point in our DFT code, with a search for lower electronic states, 2 runs (188 to 192 atoms): 45 to 52 s each on one H200.", "HSE06-D3(BJ) single point in our DFT code, with a search for lower electronic states, 3 runs (188 to 231 atoms): 22 to 29 s each on one H100.", "ωB97M-V single point in our DFT code, with a search for lower electronic states, 3 runs (188 to 231 atoms): 46 to 68 s each on one H100.", "search for a molecule's low forms with the learned potential OrbMol-v2, 6 runs (2 to 43 atoms): 16 to 1,112 s each on 8 vCPUs (AMD EPYC).", "r²SCAN+rVV10 relaxation of a molecule in our DFT code, with the learned potential OrbMol-v2 choosing the steps, 6 runs (2 to 43 atoms): 12 to 823 s each on 16 vCPUs (AMD EPYC).", "r²SCAN+rVV10 single point of a molecule in our DFT code, with a search for lower electronic states, 4 runs (2 to 16 atoms): 29 to 53 s each on 8 vCPUs (AMD EPYC).", "rev-vdW-DF2 single point of a molecule in our DFT code, with a search for lower electronic states, 4 runs (2 to 16 atoms): 18 to 34 s each on 8 vCPUs (AMD EPYC).", "RPBE single point of a molecule in our DFT code, with a search for lower electronic states, 4 runs (2 to 16 atoms): 9 to 20 s each on 8 vCPUs (AMD EPYC).", "HSE06-D3(BJ) single point of a molecule in our DFT code, with a search for lower electronic states, 3 runs (15 to 29 atoms): 13 to 19 s each on one H200.", "ωB97M-V single point of a molecule in our DFT code, with a search for lower electronic states, 4 runs (15 to 43 atoms): 21 to 31 s each on one H200.", "HSE06-D3(BJ) single point of a molecule in our DFT code, with a search for lower electronic states, 2 runs (2 to 4 atoms): 19 to 20 s each on 8 vCPUs (AMD EPYC).", "ωB97M-V single point of a molecule in our DFT code, with a search for lower electronic states, 2 runs (2 to 4 atoms): 63 to 66 s each on 8 vCPUs (AMD EPYC).", "r²SCAN+rVV10 single point of a molecule in our DFT code, with a search for lower electronic states, 2 runs (29 to 43 atoms): 47 to 74 s each on 16 vCPUs (AMD EPYC).", "rev-vdW-DF2 single point of a molecule in our DFT code, with a search for lower electronic states, 2 runs (29 to 43 atoms): 32 to 47 s each on 16 vCPUs (AMD EPYC).", "RPBE single point of a molecule in our DFT code, with a search for lower electronic states, 2 runs (29 to 43 atoms): 17 to 28 s each on 16 vCPUs (AMD EPYC).", "HSE06-D3(BJ) single point of a molecule in our DFT code, with a search for lower electronic states (43 atoms): 22 s on one H100.", "r²SCAN+rVV10 single point of the bulk crystal in our DFT code, with a search for lower electronic states (8 atoms): 4 s on 16 vCPUs (AMD EPYC).", "rev-vdW-DF2 single point of the bulk crystal in our DFT code, with a search for lower electronic states (8 atoms): 4 s on 16 vCPUs (AMD EPYC).", "RPBE single point of the bulk crystal in our DFT code, with a search for lower electronic states (8 atoms): 3 s on 16 vCPUs (AMD EPYC).", "HSE06-D3(BJ) single point of the bulk crystal in our DFT code, with a search for lower electronic states (8 atoms): 42 s on 16 vCPUs (AMD EPYC).", "ωB97M-V single point of the bulk crystal in our DFT code, with a search for lower electronic states (8 atoms): 23 s on one H200."]}